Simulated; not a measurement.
{"formula": "Zn3Fe2Al4O12", "space_group": "C2/m", "property": "relaxed structure and formation energy", "method": {"name": "r²SCAN+U (U = 2.5 eV on Fe)", "program": "dft", "known_error": "On oxides and halides with a U in our tests, it missed measured formation enthalpies by 0.03 eV per atom and volumes by 1% on average. Its competing phases and elements may have used one too. Put on one zero, their energies agreed within 0.13 meV per atom in nine of ten, but about one magnetic run in fifty ended in another state."}, "notes": ["A learned potential took the relaxation's first steps, and DFT finished it. No distortion of lower symmetry was looked for, except any that an order of spins or orbitals brings, so the crystal may be unstable against one.", "The hull is built from a list of measured and predicted phases of these elements, in the same method. Most of those were relaxed by a learned potential and then loosely by DFT, which in a few left the potential's cell as it was.", "The energies of the metals with a U, and of O₂, F₂ and Cl₂, each have a shift that is fitted to measured formation enthalpies.", "A label such as Zn1 counts that element's sites, in the structure's order.", "The formation energy is relative to hcp Zn, Fe's fitted energy, fcc Al and O₂'s fitted energy.", "Our list of phases has no other structure of this formula, so none was compared.", "In our tests on oxides, the gap in r²SCAN with a U missed measured ones by 0.5 eV on average, and was about as often too wide as too narrow.", "r²SCAN+U can choose the wrong magnetic order, or give one to a crystal that really has none."], "values": {"formation_energy_eV_per_atom": -2.545, "energy_above_hull_meV_per_atom": 11, "band_gap_eV": 2.43, "density_g_per_cm3": 4.87, "volume_Å3_per_atom": 9.86, "magnetic_order": "antiferromagnetic", "kind_of_order_is_decided_in_this_method": true, "net_moment_μB_per_formula_unit": 0.0, "dimensions_of_bonding": 3, "is_polar": false, "nearest_neighbours_Å": {"Al–O": 1.91, "Zn–O": 1.95, "Fe–O": 2.01}, "neighbours": {"Zn1, Zn2 and Zn3": "4 O at 1.95 to 1.98 Å [ZnO₄ tetrahedron, angles 102 to 114°]", "Fe1, Fe2 and Fe3": "6 O at 2.01 to 2.04 Å [FeO₆ octahedron, angles 80 to 100°]", "Al1, Al2 and Al3": "6 O at 1.91 to 1.94 Å [AlO₆ octahedron, angles 83 to 97°]", "O1, O4, O5, O6, O8 and O9": "2 Al at 1.91 to 1.94 Å, 1 Zn at 1.95 to 1.98 Å and 1 Fe at 2.01 to 2.04 Å", "O2 and O3": "3 Al at 1.93 to 1.94 Å and 1 Zn at 1.97 to 1.98 Å", "O7": "1 Al at 1.91 Å, 1 Zn at 1.95 Å and 2 Fe at 2.01 Å"}, "shortest_distances_of_other_pairs_Å": {"Al–Al": 2.87, "Fe–Al": 2.89, "Fe–Fe": 2.94, "Zn–Fe": 3.36, "Zn–Al": 3.37, "Zn–Zn": 3.52}, "lowest_mixture_of_other_formulas": [{"formula": "ZnAl2O4", "space_group": "Fd-3m", "share_of_atoms": 0.667, "formation_energy_eV_per_atom": -2.981, "structure_is_from": "the Materials Project"}, {"formula": "ZnFe2O4", "space_group": "Fd-3m", "share_of_atoms": 0.333, "formation_energy_eV_per_atom": -1.705, "structure_is_from": "the Materials Project"}], "energy_above_that_mixture_meV_per_atom": 11}, "structure": {"cell": {"a": 19.255, "b": 5.76, "c": 8.216, "beta": 114.58}, "sites": [["Zn", "4i", 0.0836, 0, 0.7118], ["Zn", "4i", 0.2488, 0, 0.6243], ["Zn", "4i", 0.4162, 0, 0.0407], ["Fe", "2a", 0, 0, 0], ["Fe", "2d", 0, 0.5, 0.5], ["Fe", "4i", 0.332, 0, 0.3339], ["Al", "4e", 0.25, 0.25, 0], ["Al", "4i", 0.1668, 0, 0.1647], ["Al", "8j", 0.0849, 0.2492, 0.3316], ["O", "4i", 0.0119, 0, 0.2554], ["O", "4i", 0.1586, 0, 0.3911], ["O", "4i", 0.1761, 0, 0.9394], ["O", "4i", 0.3223, 0, 0.0795], ["O", "4i", 0.3436, 0, 0.5896], ["O", "4i", 0.4887, 0, 0.736], ["O", "8j", 0.0843, 0.2637, 0.5631], ["O", "8j", 0.0875, 0.2257, 0.1024], ["O", "8j", 0.2458, 0.2279, 0.2278]], "relaxed_in": "r²SCAN+U (U = 2.5 eV on Fe)", "before_relaxation": {"source": "a guess, made by putting other elements into another crystal's structure, and relaxing or resizing it with learned potentials", "space_group": "C2/m", "cell": {"a": 19.271, "b": 5.781, "c": 8.22, "beta": 114.78}, "sites": [["Zn", "4i", 0.0844, 0, 0.7113], ["Zn", "4i", 0.2474, 0, 0.6181], ["Zn", "4i", 0.4179, 0, 0.0472], ["Fe", "2a", 0, 0, 0], ["Fe", "2d", 0, 0.5, 0.5], ["Fe", "4i", 0.3324, 0, 0.3337], ["Al", "4e", 0.25, 0.25, 0], ["Al", "4i", 0.1662, 0, 0.1653], ["Al", "8j", 0.0829, 0.251, 0.3318], ["O", "4i", 0.0101, 0, 0.2488], ["O", "4i", 0.155, 0, 0.3885], ["O", "4i", 0.1772, 0, 0.9435], ["O", "4i", 0.3234, 0, 0.088], ["O", "4i", 0.3432, 0, 0.5831], ["O", "4i", 0.4886, 0, 0.725], ["O", "8j", 0.0821, 0.2798, 0.5679], ["O", "8j", 0.0841, 0.2229, 0.0979], ["O", "8j", 0.2485, 0.2252, 0.2334]]}}, "notes_on_the_results": {"notes": ["Through its 4 O, Zn1 shares corners with 5 Fe and 7 Al. Through its 4 O, Zn2 shares corners with 3 Fe and 9 Al. Through its 4 O, Zn3 shares corners with 4 Fe and 8 Al. Through its 6 O, Fe1 shares edges with 6 Al, and corners with 6 Zn. Through its 6 O, Fe2 shares edges with 2 Fe and 4 Al, and corners with 6 Zn. Through its 6 O, Fe3 shares edges with 1 Fe and 5 Al, and corners with 6 Zn. Through their 6 O, Al1 and Al2 each share edges with 2 Fe and 4 Al, and corners with 6 Zn. Through its 6 O, Al3 shares edges with 3 Fe and 3 Al, and corners with 6 Zn.", "The relaxed crystal is itself among the listed phases, one built by analogy with a form of Zn₃Al₄Cr₂O₁₂.", "Occupations of the d shells' natural orbitals, out of 1 for each spin, with U = 2.5 eV on Fe: Fe1, majority 1.00 × 3, 0.99 × 2 and minority 0.28 × 2, 0.08, 0.07 × 2; Fe2, majority 1.00 × 3, 0.99 × 2 and minority 0.28 × 2, 0.09, 0.07 × 2; Fe3, majority 1.00 × 3, 0.99 × 2 and minority 0.28 × 2, 0.08, 0.07 × 2.", "Whether the band gap is direct is left open, since the calculated cell, of 84 atoms, is nearly 6 copies of a smaller one, whose bands it folds together."]}, "run_times": {"relaxation_and_ground_state": ["The learned potential PET-OMat, first guess at the structure, which DFT may not use (42 atoms): 14 s on 4 vCPUs (AMD EPYC).", "r²SCAN+U single point, 26 runs (spin-polarised): from 9 s (42 atoms, 24 k-points, light settings) to 2.6 min (84 atoms, 64 k-points) on 16 vCPUs (AMD EPYC), summing to 12 min.", "r²SCAN+U single point (42 atoms, 24 k-points, light settings): 21 s on 4 vCPUs (AMD EPYC).", "r²SCAN+U relaxation, 2 runs (42 atoms, spin-polarised): 24 s (24 k-points, 5 steps) and 58 s (48 k-points, 6 steps) on 16 vCPUs (AMD EPYC).", "r²SCAN+U search for the lowest filling of the orbitals (42 atoms, 9 k-points, spin-polarised, light settings): 14 min on 4 vCPUs (AMD EPYC).", "r²SCAN+U single point with band energies, 2 runs (84 atoms, 64 k-points, spin-polarised): 3.5 min (bands at 33 k-points) and 3.7 min (bands at 37 k-points) on 16 vCPUs (AMD EPYC).", "Together these used 6.6 vCPU-hours."]}}